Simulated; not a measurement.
{"formula": "MgMn2(PO4)2", "space_group": "P1", "property": "magnetocrystalline anisotropy and orbital moments", "method": {"name": "r²SCAN with spin–orbit coupling, in the projected form, by second variation, without the spins' canting", "program": "dft", "known_error": "On insulators with first-row d³ or high-spin d⁵ ions in our tests, it missed the measured anisotropy by up to 0.35 meV per magnetic atom. On eight of those in the DFT code, second variation missed by up to 0.13 meV, which was half of that crystal's measured value, and gave the wrong sign for one with a tiny anisotropy. r²SCAN has no unique form for spins that can tilt. On 60 random magnets with small cells, in the DFT code but with older PAW data and coarser k-meshes, the spin–orbit part in its multicollinear form, which we trust less, differed from the projected form's by a median of 21%, and had the other sign for 6."}, "notes": ["The anisotropy is for 0 K, and includes the dipolar energy. We haven't tested the orbital moments against measurements.", "The remaining notes are on the crystal's structure and ground state.", "In our tests on oxides of divalent Mn or Ni, the gap in r²SCAN with a U was mostly too narrow, by up to 1.8 eV.", "r²SCAN+U can choose the wrong magnetic order, or give one to a crystal that really has none."], "caution": "The crystal's structure or ground state is in some doubt; see the notes after the results.", "structure": {"cell": {"a": 5.113, "b": 4.903, "c": 7.689, "alpha": 83.9, "beta": 81.21, "gamma": 59.88}, "sites": [["Mg", "1a", 0, 0, 0], ["Mn", "1a", 0.3492, 0.3892, 0.3458], ["Mn", "1a", 0.6264, 0.6882, 0.657], ["P", "1a", 0.4183, 0.2731, 0.9305], ["P", "1a", 1.0076, 1.0091, 0.436], ["O", "1a", 0.1227, 0.8998, 0.2447], ["O", "1a", 0.1146, 0.5754, 0.9393], ["O", "1a", 0.2449, 0.7429, 0.5455], ["O", "1a", 0.3721, 0.011, 0.8695], ["O", "1a", 0.5464, 0.174, 0.1119], ["O", "1a", 0.6935, 0.032, 0.4899], ["O", "1a", 0.6863, 0.2899, 0.8147], ["O", "1a", 0.9773, 0.3335, 0.4557]], "relaxed_in": "r²SCAN+U (U = 1.7 eV on Mn)", "starting_structure": "a calculated one from the Materials Project"}, "values": {"anisotropy_constant_MJ_per_m3": 0.091, "anisotropy_energy_meV_per_magnetic_atom": 0.047, "easy_axis": "[−0.55 1 0.02]", "hard_axis": "[0.10 −0.11 1]", "direction_is_clear_of_the_known_error": false, "orbital_moments_μB": {"spins along [−0.55 1 0.02]": {"Mn1": 0.002}, "spins along [1 0.11 −0.13]": {"Mn1": 0.002}}}, "ground_state": {"method": "r²SCAN+U", "program": "dft", "energy_above_hull_meV_per_atom": 36, "magnetic_order": "ferrimagnetic"}, "notes_on_the_results": {"notes": ["In the calculated order, spins are opposed in all of the Mn1–Mn2 pairs at 3.71 Å and in all at 3.73 Å. An element's sites are numbered as they come in the structure. The real crystal's pattern can be another.", "Spin–orbit coupling is added to the collinear state by second variation. In r²SCAN the spin moments within atomic spheres are Mn1 4.08, Mn2 −4.18 μB. This calculation leaves out the U, so its moments and gap differ from the ground state's. Without spin–orbit coupling, and on a rough k-mesh, the gap is about 3.3 eV.", "The easiest direction comes out as [−0.55 1 0.02]. Spins along [1 0.11 −0.13] cost 0.047 meV per magnetic atom more, and along [0.10 −0.11 1], the hardest, 0.060. The barrier between the first two is K = 0.091 MJ/m³. K is less than semilocal functionals usually miss by in an insulator, so which direction is easier isn't settled.", "In meV per magnetic atom, the energy along [1 0.11 −0.13] less that along [−0.55 1 0.02] is made of +0.0397 from spin–orbit coupling in second variation and +0.0070 from the dipolar fields between the atoms (without a sample's shape). Half the change in each element's spin–orbit energy is Mg +0.0000, Mn +0.0421, P +0.0002, O −0.0018. That splits what two elements cause together equally between them, and would add up to the first part if second order were exact.", "Orbital moments are means over a site's atoms, projected on orthogonalised (Löwdin) atomic orbitals, in second variation, and positive where parallel to the atom's spin.", "The dipolar part is summed over the spin density of the run without spin–orbit coupling. It leaves out each atom's field on itself, taking an atom to be all the points that lie nearest to it. With touching spheres as the atoms, it would be −0.0031 meV per magnetic atom, in place of +0.0070.", "In its projected form, r²SCAN sees the spin density only along the direction that is being tested, so a tilt of the spins away from that direction has no exchange field. Symmetry lets the spins cant when they lie along some of these directions. The projected form leaves out the energy of that canting, which can exceed the whole anisotropy, and reverse its sign. Second variation in the multicollinear form, which includes canting but can also give an ion a false anisotropy, above all one of spin ½, would make the whole energy along [1 0.11 −0.13] less that along [−0.55 1 0.02] +0.066 meV per magnetic atom, in place of +0.047.", "The finest k-mesh has 600 points, with a smearing of 0.05 eV. The directions are compared by their free energies at that smearing. The PAW data and the cutoff, of 594 eV, are the defaults of the DFT code.", "The remaining notes are on the crystal's structure and ground state.", "The crystal's relaxation moved far from the starting structure."]}, "run_times": {"this_property": ["r²SCAN single point (13 atoms, 75 k-points, spin-polarised): 35 s on 4 vCPUs (Intel Xeon).", "NumPy and SciPy, dipolar sum over the spin density: 10 s on 4 vCPUs (Intel Xeon).", "r²SCAN single point with force-theorem magnetic anisotropy, continued from the converged state, 2 runs (13 atoms, 75 k-points, 600-point k-mesh for the non-self-consistent bands, spin-polarised): 5.7 to 7.2 min each on 4 vCPUs (Intel Xeon).", "Together these used 55 vCPU-minutes."]}}